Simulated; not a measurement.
{"formula": "SrGa2O(BO3)2", "space_group": "R32", "property": "elastic stiffness", "method": {"name": "r²SCAN, from the stresses under small strains with the atoms relaxed, at 0 K", "program": "dft", "known_error": "In our tests of r²SCAN on semiconductors and insulators without moments, the bulk modulus was typically 6% from the measured one (167 crystals), and the shear modulus 4%, mostly too high (57)."}, "notes": ["The remaining notes are on the crystal's structure and ground state.", "The gap in r²SCAN is typically 20 to 30% too narrow, by our tests."], "caution": "Some of these results are doubtful; see the notes after them.", "values": {"bulk_modulus_GPa": null, "shear_modulus_GPa": null, "young_modulus_GPa": null, "poisson_ratio": null, "elastically_stable": null, "elastic_constants_GPa": null, "density_g_per_cm3": 3.41}, "structure": {"cell": {"a": 4.938, "c": 24.954}, "sites": [["Sr", "3a", 0, 0, 0], ["Ga", "6c", 0, 0, 0.4301], ["B", "6c", 0, 0, 0.2659], ["O", "3b", 0, 0, 0.5], ["O", "18f", 0.0384, 0.7434, 0.2685]], "relaxed_in": "r²SCAN", "starting_structure": "a calculated one from the Alexandria database"}, "ground_state": {"method": "r²SCAN", "program": "dft", "energy_above_hull_meV_per_atom": 46, "magnetic_order": "none"}, "notes_on_the_results": {"notes": ["A strain of about 1% moves atoms by up to 0.41 Å, and that cell ends about 3 meV per atom below the relaxed crystal. So the crystal is unstable, or only a small barrier keeps it from a lower structure, and there are no reliable elastic constants. Atoms of the site O1, counting that element's sites in the structure's order, move furthest, one of them roughly along [110], under the strain ε₃ = −1%, ε₄ = −0.8%, ε₅ = +1.3% (x along a and y in the plane of a and b).", "A linear fit to the stresses all the same gives, in GPa, C₁₁ = 116, C₁₂ = 53.8, C₁₃ = 20.8, C₃₃ = 80.5, C₄₄ = 2.7, C₁₄ = 1.2 (atoms relaxed under strains of about 1%, x along a and y in the plane of a and b). Hill's mean of those gives a bulk modulus of 53.8 GPa and a shear modulus of 13.8 GPa. These numbers may be far off, and don't count as results.", "That fit includes the lower structure's stress, so its numbers aren't this crystal's.", "The remaining notes are on the crystal's structure and ground state.", "Another structure of this formula, a measured one (COD 6000027) in space group Cmcm, lies 40 meV per atom below the crystal."]}, "run_times": {"this_property": ["r²SCAN relaxation in a fixed cell for the elastic constants, 4 runs (12 atoms, 108 k-points): from 19 s (8 steps) to 23 s (9 steps) on 16 vCPUs, summing to 84 s."]}}